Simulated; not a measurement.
{"formula": "RbPaGeO5", "space_group": "C2/c", "property": "spin–orbit splittings at the band edges", "method": {"name": "r²SCAN with spin–orbit coupling", "program": "dft", "known_error": "In our tests on 11 semiconductors with no atom heavier than tellurium, r²SCAN's split-off energies were typically 5% under the measured ones (in Carrier and Wei, arXiv:cond-mat/0403409), while its gaps are usually too narrow, and its spin splittings have had only one test against measurement (Sakano et al., arXiv:1205.3005)."}, "notes": ["The bands, and so the gap, were made self-consistent with spin–orbit coupling, with no atom moved.", "The crystal has an inversion, which with time reversal keeps every level twofold, so no band's spins are split.", "Coordinates of k are in the reciprocal axes of the conventional cell.", "The remaining notes are on the crystal's structure and ground state.", "Few compounds of Pa have been made, so a missing competing phase is likelier than usual.", "Where empty 5f levels set the gap, that in r²SCAN can be far narrower than a hybrid functional's, and we haven't tested it against measurement.", "With spin–orbit coupling a gap in r²SCAN is usually too narrow, so it needn't be nearer the real one than the gap without."], "structure": {"cell": {"a": 7.477, "b": 9.88, "c": 8.087, "beta": 115.4}, "sites": [["Rb", "4e", 0, 0.3344, 0.25], ["Pa", "4a", 0, 0, 0], ["Ge", "4e", 0, 0.6886, 0.25], ["O", "4e", 0, 0.0604, 0.25], ["O", "8f", 0.0805, 0.2062, 0.6181], ["O", "8f", 0.1945, 0.4189, 0.8908]], "relaxed_in": "r²SCAN", "starting_structure": "a calculated one from the Alexandria database"}, "values": {"r²SCAN_gap_without_the_coupling_eV": 3.6, "r²SCAN_gap_with_the_coupling_eV": 3.28, "valence_top_at": "zone-boundary point k = (0.5, 0.5, 0)", "conduction_bottom_at": "near k = (0.58, 0.08, 0.08)", "valence_spin_splitting_meV": 0, "valence_spin_splitting_coefficient_α_eV_Å": 0, "conduction_spin_splitting_meV": 0, "conduction_spin_splitting_coefficient_α_eV_Å": 0}, "ground_state": {"method": "r²SCAN", "program": "dft", "energy_above_hull_meV_per_atom": 17, "magnetic_order": "none"}, "notes_on_the_results": {"notes": ["Without the coupling, neither edge is a threefold level that lies clear of the other bands, so no split-off energy is given."]}, "run_times": {"this_property": ["r²SCAN+SOC single point with band energies (16 atoms, 36 k-points, with a search for the band edges over many further k-points): 29 s on 16 vCPUs (Intel Xeon)."]}}